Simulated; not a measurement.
{"formula": "Ca3C3Cl2", "space_group": "Cmcm", "property": "effective masses", "method": {"name": "r²SCAN without spin–orbit coupling or phonons, as the bare bands' conductivity masses, averaged over each edge's carriers at 300 K", "program": "The DFT code and BoltzTraP2 26.3.1", "known_error": "In our tests against HSE06 with spin–orbit coupling, r²SCAN's mean masses were 8% off for the electrons of 12 semiconductors and 13% off for the holes of nine, which were mostly too light."}, "notes": ["A carrier's mass is the harmonic mean over directions.", "The distance to the next band is the least at one k-point, among the states within 0.1 eV of the edge.", "Coordinates of k are in the reciprocal axes of the conventional cell.", "The remaining notes are on the crystal's structure and ground state.", "The gap in r²SCAN is typically 20 to 30% too narrow, by our tests."], "structure": {"cell": {"a": 3.835, "b": 13.404, "c": 11.508}, "sites": [["Ca", "4c", 0, 0.1215, 0.25], ["Ca", "8f", 0, 0.3438, 0.0611], ["C", "4c", 0, 0.7428, 0.25], ["C", "8f", 0, 0.2671, 0.6353], ["Cl", "4a", 0, 0, 0], ["Cl", "4c", 0, 0.4709, 0.25]], "relaxed_in": "r²SCAN", "starting_structure": "a calculated one from the Materials Project"}, "values": {"electron_mass_mₑ": 0.71, "electron_masses_by_direction_mₑ": {"along c": 0.45, "along b": 0.87, "along a": 1.1}, "electron_density_of_states_mass_mₑ": 0.89, "effective_density_of_conduction_states_at_300_K_per_cm3": 2.1e+19, "conduction_bottom_at": "zone-boundary point k = (0, 1, 0)", "distance_to_the_next_conduction_band_eV": 0.48, "hole_mass_mₑ": 1.7, "hole_masses_by_direction_mₑ": {"along a": 0.73, "along c": 3.7, "along b": 9.0}, "hole_density_of_states_mass_mₑ": 2.3, "effective_density_of_valence_states_at_300_K_per_cm3": 8.8e+19, "valence_top_at": "Γ", "distance_to_the_next_valence_band_eV": 0.0}, "ground_state": {"method": "r²SCAN", "program": "dft", "energy_above_hull_meV_per_atom": 0, "magnetic_order": "none"}, "run_times": {"this_property": ["r²SCAN single point with band energies, 5 runs (16 atoms, 40 k-points): from 9 s (bands at 48 k-points) to 18 s (bands at 320 k-points) on 16 vCPUs (AMD EPYC), summing to 72 s.", "BoltzTraP2, band interpolation and Boltzmann transport (16 atoms, 5 bands, 494 irreducible k-points): 3 s on 4 vCPUs (AMD EPYC).", "Together these used 19 vCPU-minutes."]}}